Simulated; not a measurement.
{"formula": "NbCrCo", "space_group": "Imma", "property": "plasma frequency and Fermi velocity", "method": {"name": "r²SCAN", "program": "The DFT code and BoltzTraP2 26.3.1", "known_error": "In our tests on 28 metals, its plasma frequencies missed the measured ones by 13% in the median and were mostly too high, most of all in the magnets Fe and FeSn, at 1.7 and 2.6 times the measured."}, "notes": ["BoltzTraP2 interpolated the bands from 3611 irreducible k-points. The sums over the Fermi surface are at 300 K, without spin–orbit coupling. The plasma frequency is Drude's, unscreened. All electrons are taken to have one mean free path λ, which isn't calculated. Correlations that make electrons heavier are left out.", "These are the figures of the magnetic order that is given, and can change much with that order.", "The remaining notes are on the crystal's structure and ground state.", "r²SCAN puts the magnetic metals Cr, Fe and Co too low in energy beside many of their compounds, so one that has been made can seem unstable, most of all where that element is among its competing phases.", "r²SCAN can give a metal moments that are too large, or that the real one lacks, and can choose the wrong order."], "caution": "The crystal's structure or ground state is in some doubt; see the notes after the results.", "values": {"plasma_frequency_eV": 3.38, "rms_fermi_velocity_1e5_m_per_s": 2.44, "resistivity_times_mean_free_path_1e-16_ohm_m2": 11.3, "lowest_plasma_frequency_eV": 3.15, "highest_plasma_frequency_eV": 3.5, "resistivity_times_mean_free_path_along_best_axis_1e-16_ohm_m2": 10.6, "resistivity_times_mean_free_path_along_worst_axis_1e-16_ohm_m2": 12.4}, "structure": {"cell": {"a": 4.684, "b": 4.977, "c": 6.899}, "sites": [["Nb", "4e", 0, 0.25, 0.6212], ["Cr", "4c", 0.25, 0.25, 0.25], ["Co", "4a", 0, 0, 0]], "relaxed_in": "r²SCAN", "starting_structure": "a calculated one from the Alexandria database"}, "ground_state": {"method": "r²SCAN", "program": "dft", "energy_above_hull_meV_per_atom": 120, "magnetic_order": "antiferromagnetic"}, "notes_on_the_results": {"notes": ["The plasma frequency is 3.50 eV along c, 3.50 along b and 3.15 along a, with a root mean square of 3.38. On their own k-mesh, these sums have 0.99 states per eV and atom at the Fermi level.", "The resistivity times λ is 10.6 × 10⁻¹⁶ Ω m² along b, 11.0 along c and 12.4 along a, with a harmonic mean of 11.3.", "The remaining notes are on the crystal's structure and ground state.", "In its magnetic order, a distortion strains the crystal by up to 0.3%, which is averaged out in the structure that is given."]}, "run_times": {"this_property": ["r²SCAN single point with band energies, 10 runs (6 atoms, 1,100 k-points, spin-polarised): from 24 s (bands at 722 k-points) to 39 s (bands at 723 k-points) on 16 vCPUs (AMD EPYC), summing to 5.1 min.", "BoltzTraP2, band interpolation and Boltzmann transport, 2 runs (6 atoms): 5 s (10 bands, 504 irreducible k-points) and 10 s (12 bands, 1,276 irreducible k-points) on 4 vCPUs (AMD EPYC).", "BoltzTraP2, band interpolation and Boltzmann transport (6 atoms, 10 bands, 3,611 irreducible k-points): 26 s on 32 vCPUs (AMD EPYC).", "Together these used 97 vCPU-minutes."]}}